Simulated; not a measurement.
{"formula": "NaPbYBr6", "space_group": "P-31c", "property": "refractive index and optical absorption", "method": {"name": "r²SCAN with spin–orbit coupling, by independent particles, with the shift that would give HSE06's gap without the coupling, and without excitons, local fields or phonons", "program": "dft", "known_error": "In our tests it missed 15 measured gaps of compounds of Tl, Pb or Bi by 0.4 eV on average, mostly too low, and eight refractive indices were 4% too high."}, "notes": ["Each transition is smeared by 0.1 eV, which limits how well an onset is placed.", "In our tests on five halides of Tl or Pb, HSE06's gap with the coupling was 0.4 to 1.0 eV narrower than the measured one.", "The remaining notes are on the crystal's structure and ground state.", "The gap of a halide in r²SCAN+rVV10 is typically 25 to 35% too narrow, by our tests.", "With spin–orbit coupling a gap in r²SCAN+rVV10 is usually too narrow, so it needn't be nearer the real one than the gap without."], "structure": {"cell": {"a": 7.248, "c": 12.929}, "sites": [["Na", "2c", "1/3", "2/3", 0.25], ["Pb", "2b", 0, 0, 0], ["Y", "2d", "2/3", "1/3", 0.25], ["Br", "12i", 0.0113, 0.357, 0.6261]], "relaxed_in": "r²SCAN+rVV10", "starting_structure": "a calculated one from the Alexandria database"}, "values": {"refractive_index_at_long_wavelengths": 1.99, "electronic_permittivity": 3.96, "refractive_index_at_589_nm": 2.08, "refractive_index_at_589_nm_by_polarisation": {"across c": 2.08, "along c": 2.07}, "birefringence_at_long_wavelengths": 0.016, "birefringence_at_589_nm": 0.015, "abbe_number": 15, "onset_of_direct_absorption_at_1_per_μm_eV": 3.6, "onset_above_band_gap_eV": 0.13, "onset_of_direct_absorption_at_10_per_μm_eV": 3.83, "direct_absorption_at_589_nm_per_μm": 0, "efficiency_of_an_ideal_solar_cell_0.5_μm_thick_by_direct_absorption_percent": 0.8}, "ground_state": {"method": "r²SCAN+rVV10", "program": "dft", "energy_above_hull_meV_per_atom": 21, "magnetic_order": "none"}, "notes_on_the_results": {"notes": ["Every transition is moved up by 0.50 eV, which without the coupling would make the least direct gap 4.41 eV, as in HSE06. The coupling narrows r²SCAN's least direct gap by 0.84 eV, to 3.07 eV, which the shift makes 3.57 eV. It narrows r²SCAN's band gap by 0.69 eV, and the same change turns the 4.17 eV in HSE06 into 3.48 eV.", "The polarisations' onsets lie close together: their spread, from where one reaches 1 per μm to where all do, is 0.03 eV.", "Up to 11 eV, the mean ε₂, smoothed by 0.1 eV, has peaks of 3.5 at 4.1 eV, 5.0 at 5.9 eV and 3.8 at 10.7 eV.", "Without the coupling, by the same functional and shift, absorption would reach 1 per μm at 4.41 eV, which is 0.24 eV above its band gap of 4.17 eV; the index at 589 nm would be 2.03; the Abbe number would be 18.7; a film's efficiency would be 0.0%."]}, "run_times": {"this_property": ["r²SCAN single point, 2 runs (18 atoms): 7 s (32 k-points) and 8 s (75 k-points) on 4 vCPUs (AMD EPYC).", "r²SCAN single point with band energies (18 atoms, 32 k-points, bands at 25 k-points): 5 s on 16 vCPUs (AMD EPYC).", "r²SCAN single point with band energies (18 atoms, 32 k-points, bands at 9 k-points): 8 s on 4 vCPUs (AMD EPYC).", "HSE06 single point with band energies (18 atoms, 12 k-points, bands at 4 k-points): 18 s on 16 vCPUs (AMD EPYC).", "r²SCAN+SOC single point with band energies (18 atoms, 32 k-points, with a search for the band edges over many further k-points): 12 s on 16 vCPUs (AMD EPYC).", "r²SCAN+SOC single point with independent-particle optics (18 atoms, 48 k-points, 1,296-point k-mesh for the optics, 376 bands): 6.5 min on 16 vCPUs (AMD EPYC).", "r²SCAN single point with independent-particle optics (18 atoms, 48 k-points, 1,296-point k-mesh for the optics, 188 bands): 45 s on 16 vCPUs (AMD EPYC).", "r²SCAN single point with independent-particle optics (18 atoms, 48 k-points, 188 bands, k·p interpolation between the k-points): 46 s on 4 vCPUs (AMD EPYC).", "Together these used 2.2 vCPU-hours."]}}